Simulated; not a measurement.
{"formula": "Cs2BaTa2O7", "space_group": "I4/mmm", "property": "Bader charges", "method": {"name": "r²SCAN, with Bader's analysis of the density", "program": "our DFT code", "known_error": "In our tests on over 100 crystals, our DFT code's and VASP's mean charges of an element differed by 0.01 e in the median, and by about 0.3 e at most, in perchlorates, where our DFT code's match a calculation with all the electrons."}, "notes": ["Sites are numbered by element in the order of the structure's list, and are given only where an element's atoms differ by 0.05 e or more.", "A Bader charge is not an oxidation state: in a salt it's usually smaller, and in an alloy it also counts how the atoms share the space.", "Our own script averages the atoms' charges, and gives any maximum of the density on a bond between two like atoms of a non-metal or metalloid to those atoms.", "The values leave out spin–orbit coupling.", "The remaining notes are on the crystal's structure and ground state.", "The gap in r²SCAN is typically 20 to 30% too narrow, by our tests."], "values": {"mean_charges_e": {"Cs": 0.85, "Ba": 1.58, "Ta": 2.98, "O": -1.32}, "charges_of_unlike_sites_e": {"O1": -1.4, "O2": -1.26, "O3": -1.33}, "mean_basin_volumes_Å3": {"Cs": 31.9, "Ba": 20.6, "Ta": 9.2, "O": 13.7}}, "structure": {"cell": {"a": 4.05, "c": 24.194}, "sites": [["Cs", "4e", 0, 0, 0.1914], ["Ba", "2a", 0, 0, 0], ["Ta", "4e", 0, 0, 0.4113], ["O", "2b", 0, 0, 0.5], ["O", "4e", 0, 0, 0.3351], ["O", "8g", 0, 0.5, 0.0824]], "relaxed_in": "r²SCAN", "starting_structure": "a calculated one from the Alexandria database"}, "ground_state": {"method": "r²SCAN", "program": "our DFT code", "energy_above_hull_meV_per_atom": 0, "magnetic_order": "none"}, "run_times": {"this_property": ["Our DFT code, r²SCAN single point with Bader charges (12 atoms, 243 k-points): 27 s on 4 vCPUs (Intel Xeon)."]}}